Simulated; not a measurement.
{"formula": "La2Pd3Al9", "space_group": "Cmcm", "property": "optical response and colour of a metal", "method": {"name": "r²SCAN", "program": "dft", "known_error": "In our tests on 21 metals, its reflectance near 633 nm missed the measured one by 4 percentage points in the median, but by 19 to 28 in copper, TiN and AuAl₂, and in an earlier test by 38 in VN."}, "notes": ["The spectrum is that of independent particles, without local fields or spin–orbit coupling. The free electrons' damping isn't calculated, but taken as 0.1 eV. The transitions between bands are smeared by 0.1 eV, and their lifetimes, which would smooth peaks and dips, are left out.", "A reflectance is a flat surface's at normal incidence, and the colour is that of its mirror reflection in daylight. They and ε are means over polarisations. The film is free-standing and has that mean ε, and the sunlight is AM1.5G. The sphere is far smaller than the wavelength, and a value for a range is a mean over photon energy.", "r²SCAN misplaces the f levels of La, so the transitions from or to them are unreliable.", "The lowest plasmon is taken as the first energy at which ε₁ rises through zero with an ε₂ under 2, or under 5 if that zero is sharp. The strongest peak of energy loss can lie far higher. Over 8 eV ε₁ often grazes zero, so the plasmon can be many eV wide, and another zero could have counted. Its energy hasn't been tested against measurement."], "structure": {"cell": {"a": 13.338, "b": 7.798, "c": 9.67}, "sites": [["La", "8g", 0.1622, 0.1685, 0.25], ["Pd", "4a", 0, 0, 0], ["Pd", "8e", 0.3288, 0, 0], ["Al", "4c", 0, 0.8632, 0.25], ["Al", "8f", 0, 0.3354, 0.0455], ["Al", "8g", 0.1007, 0.5582, 0.25], ["Al", "16h", 0.1644, 0.1705, 0.5713]], "relaxed_in": "r²SCAN", "starting_structure": "a guess, made by putting other elements into another crystal's structure, and relaxing or resizing it with learned potentials"}, "values": {"unscreened_plasma_energy_of_free_electrons_eV": 2.19, "least_unscreened_plasma_energy_over_polarisations_eV": 1.8, "polarisation_of_plasmon_and_onset": "along c", "lowest_plasmon_eV": 14.62, "interband_onset_eV": null, "reflectance_percent": {"450 nm": 57, "550 nm": 57, "633 nm": 57, "650 nm": 58}, "permittivity_at_633_nm": {"ε1": 3.9, "ε2": 28}, "interband_ε2": {"0.5 eV": 32, "0.75 eV": 28, "1 eV": 30, "1.25 eV": 33, "1.5 eV": 32, "2 eV": 27, "3 eV": 20, "5 eV": 8.5}, "colour_CIELAB": {"L*": 80, "a*": 0, "b*": 0, "C*": 0}, "sunlight_absorbed_by_an_opaque_piece_percent": 43, "daylight_through_a_10_nm_film_percent": 16, "width_of_hyperbolic_range_eV": 0.0, "absorption_of_a_small_sphere_in_water_um2_per_um3": {"400 to 700 nm": 11, "700 to 1350 nm": 3.3}, "mean_interband_ε2_from_800_to_2500_nm": 31}, "ground_state": {"method": "r²SCAN", "program": "dft", "energy_above_hull_meV_per_atom": 21, "magnetic_order": "none"}, "notes_on_the_results": {"notes": ["The free electrons' plasma energy is 2.19 eV (1.9 along a, 1.8 along b and 2.7 along c). The plasmon is given for light polarised along c, where the crystal conducts best. That polarisation's ε₁ first rises through zero at 0.57 eV, but with an ε₂ of 28 that is too damped to count as a plasmon. The lowest zero that is sharp, or has little loss, is the plasmon at 14.62 eV.", "For light polarised along c, the ε₂ of the transitions between bands is already over 1 at 0.3 eV, the lowest energy that is looked at, so no onset is given. A clear window, in which it stays under 1 just above the plasmon, is looked for only where the plasmon lies under 5 eV.", "At 633 nm, by axis, ε is 4.4 + 25i along a, 8.0 + 30i along b and −0.86 + 29i along c. Depending on the polarisation, it reflects 55% along a, 57% along b and 60% along c, a contrast of 5 points.", "The absorption of a small sphere of it in water has no strong, clear peak between 0.5 and 5 eV, but rises to 62 μm² per μm³ by 5 eV. The sphere's plasmon needs ε₁ near −3.5 and a small ε₂.", "From 1.88 eV to 2.70 eV, ε₁ is negative for one polarisation and positive for another, and that is the widest of several such stretches. But to count as hyperbolic it has to be larger in size than ε₂ in both, and no such range is 0.05 eV wide. Within that stretch it comes nearest at 2.46 eV, where ε is 2.4 + 25i along a, −0.05 + 27i along b and −2.3 + 23i along c."]}, "run_times": {"this_property": ["r²SCAN single point with independent-particle optics (28 atoms, 144 k-points, 72-point k-mesh for the optics, 330 bands, k·p interpolation between the k-points): 2.0 min on 16 vCPUs (Intel Xeon)."]}}